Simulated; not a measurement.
{"compound": "Au(C11H20N2)(Me)", "formula": "C12H23AuN2", "g_per_mol": 392.3, "ligands_with_charges_guessed_from_their_bond_lengths": {"C11H20N2": "CC(C)(C)n1[c-][n+](C(C)(C)C)cc1, bound by 1 C", "Me": "[CH3-], bound by 1 C"}, "crystal": "The start is a measured structure (at 150 K, Baker et al., 2005, doi:10.1039/b412540a; COD 7000060). As it's used here, it's in P2_1/c and is made of molecules, with 8 C12H23AuN2 in a primitive cell.", "method": "Plane-wave PAW DFT in VASP 6.6.1, at 520 eV, without spin–orbit coupling. rev-vdW-DF2 relaxed the crystal, with its cell and in its starting symmetry unless a mode at Γ proved clearly unstable, and the free molecule. r²SCAN-D4, r²SCAN+rVV10 and, in all but the dearest crystals, PBE0-D4 are single points on those structures. The compound is taken to stay this crystal and to evaporate whole: melting, other crystal forms, the loss of a ligand and decomposition weren't calculated, so a value doesn't show that it can be sublimed. Each molecule is in a cube that keeps it over 9 Å from its images, with a dipole correction. The crystal's k-mesh is 2×2×1 for its energies, in a primitive cell of 9.9×13.6×20.4 Å, and repeats over at least 10.5 Å for its relaxation. PBE0's exact exchange is cut off at 7 Å in both phases. No larger or smaller molecule was tried in the vapour. Its vibrations weren't calculated, so it has no vapour pressure, and the crystal's stability is untested.", "known_errors": ["In a check against measurements, rev-vdW-DF2 met our marks for enthalpies and temperatures, but missed our mark for changes between like compounds. They're mostly halides, carbonyls, cyclopentadienyls and β-diketonates, with no amide or alkoxide. Some vibrations, single points and gases' shapes were redone after its first scores.", "On 69 measured crystals the enthalpy's mean error was 13% in rev-vdW-DF2, 13% in r²SCAN-D4, 19% in r²SCAN+rVV10 and 11% in PBE0-D4, with biases of +8%, +3%, +17% and +3%. Part of that is the measurements', as two of one compound differ by 13% on average, in the 39 that have several. In rev-vdW-DF2 the change between 92 like pairs was off by 14 kJ/mol (81% of its mean size), with the right sign in 40 of the 53 changes of 10 kJ/mol or more.", "On 29, the kelvins at which a measured pressure is reached were off by 8%, 12%, 8% and 12%, in that order of methods, and the pressures by a mean 1.0, 1.6, 1.0 and 1.7 powers of ten. For the 16 metal-organics, hypothetical packings included, log10 of the calculated pressure over the measured one averaged +1.2, +1.9, +0.1 and +2.4, and 9 M(acac)3's entropies of sublimation were 12 to 20% too high, which r²SCAN+rVV10's high enthalpies offset.", "Hypothetical packings were off by 24% in 25 enthalpies and 15% in 6 temperatures, in rev-vdW-DF2. The worst temperature, ZrBr4's, was off by -44%.", "A second DFT program, our DFT code, repeated 44 early crystals' static energies on the same structures. It differed by a mean 1.5% in r²SCAN+rVV10, but was always lower in rev-vdW-DF2: by 4 to 7% for compounds with carbon, and by up to 18% for halides.", "In small crystals, 680 eV (six tested) or finer grids (five) moved the static energies by 0.6% at most. Another 3 Å on the least vacuum and the mesh's least repeat (eleven) moved them by up to 0.3%, or 2% in SbI3. A larger cell for the vibrations moved six crystals' entropies by up to 1.6%, and their lowest optical modes by up to 7%, but in 39 whose first cell had forces of over 0.04 eV/Å it moved the entropy by up to 6%, and in 17 of those a low mode by 10 to 58%. ", "For a random 30 early molecules of over 35 atoms, a longer search of the gas's shapes, from another seed, gained at most 0.6 kJ/mol (0.3% of the static energy). "], "spin": {"net_unpaired_electrons": "0", "about": "No other spin of the crystal's own molecule was calculated."}, "sublimation": [{"change": "Au(C11H20N2)(Me), crystal → Au(C11H20N2)(Me), gas", "static_energy_kJ_per_mol": {"rev-vdW-DF2": 117.3, "r²SCAN-D4": 110.4, "r²SCAN+rVV10": 123.3, "PBE0-D4": 107.4, "range": "15.9 kJ/mol, 14% of their mean size"}, "enthalpy_at_298_K_kJ_per_mol_guessed_as_2RT_less": {"rev-vdW-DF2": 112.4, "r²SCAN-D4": 105.4, "r²SCAN+rVV10": 118.3, "PBE0-D4": 102.4, "range": "15.9 kJ/mol, 15% of their mean size"}}], "parts_of_the_first_static_energy_kJ_per_mol": {"parting_the_rigid_molecules_in_rev-vdW-DF2": 120.5, "their_relaxing_in_the_gas_in_rev-vdW-DF2": -3.1, "the_D4_term_of_r²SCAN-D4": 64.8, "the_D4_term_of_PBE0-D4": 106.7}, "in_rev-vdW-DF2": {"mean_bonds_Å": {"measured": {"Au–C": 2.06}, "relaxed_crystal": {"Au–C": 2.069}, "gas": {"Au–C": 2.063}}, "crystal": {"density_g_per_cm3": 1.947, "short_contacts_between_molecules_Å": {"H···H": 2.05, "C···H": 2.72, "C···C": 3.42, "Au···C": 3.85}, "space_group": "P2_1/c", "hall_symbol": "-P 2ybc", "cell_Å_and_degrees": [20.421, 9.91, 13.615, 90.0, 103.704, 90.0], "fractional_sites": "Au 0.1314 0.4816 0.6972; Au 0.4081 0.9514 0.6372; N 0.0070 0.4091 0.7820; N 0.0987 0.4081 0.9014; N 0.4033 0.8647 0.8562; N 0.5053 0.8600 0.8347; C 0.9884 0.3832 0.8716; C 0.0459 0.3829 0.9463; C 0.0755 0.4262 0.7991; C 0.1892 0.5414 0.5992; C 0.9791 0.3077 0.6116; C 0.9600 0.5559 0.6358; C 0.8874 0.3825 0.6916; C 0.2102 0.3051 0.9118; C 0.1996 0.5533 0.9518; C 0.1772 0.3752 0.0692; C 0.9585 0.4142 0.6803; C 0.1715 0.4110 0.9579; C 0.4445 0.8165 0.9452; C 0.5084 0.8136 0.9316; C 0.4402 0.8911 0.7863; C 0.3852 0.0080 0.4865; C 0.2913 0.7940 0.7556; C 0.3075 0.8555 0.9381; C 0.3133 0.0359 0.8129; C 0.5573 0.7885 0.6964; C 0.6293 0.8329 0.8674; C 0.5718 0.0272 0.7651; C 0.3289 0.8872 0.8402; C 0.5656 0.8777 0.7905; H 0.9370 0.3637 0.8760; H 0.0526 0.3657 0.0264; H 0.1831 0.4738 0.5331; H 0.2433 0.5420 0.6372; H 0.1763 0.6448 0.5703; H 0.9772 0.2056 0.6431; H 0.0306 0.3282 0.6031; H 0.9442 0.3124 0.5362; H 0.9436 0.6319 0.6842; H 0.9258 0.5597 0.5599; H 0.0112 0.5813 0.6288; H 0.8692 0.4590 0.7378; H 0.8839 0.2814 0.7240; H 0.8536 0.3845 0.6157; H 0.1880 0.2042 0.9146; H 0.2629 0.3024 0.9554; H 0.2095 0.3297 0.8325; H 0.1696 0.6281 0.9825; H 0.1986 0.5807 0.8730; H 0.2520 0.5574 0.9969; H 0.1516 0.4502 0.1070; H 0.2309 0.3763 0.1078; H 0.1574 0.2738 0.0792; H 0.4259 0.7834 0.0095; H 0.5543 0.7789 0.9826; H 0.3622 0.1092 0.4736; H 0.4325 0.0106 0.4605; H 0.3507 0.9386 0.4358; H 0.3006 0.6874 0.7772; H 0.3073 0.8122 0.6848; H 0.2366 0.8119 0.7416; H 0.3335 0.9202 0.0010; H 0.3165 0.7495 0.9612; H 0.2533 0.8754 0.9261; H 0.3411 0.1023 0.8735; H 0.2590 0.0544 0.8033; H 0.3276 0.0623 0.7422; H 0.5524 0.6817 0.7159; H 0.6022 0.8002 0.6656; H 0.5127 0.8193 0.6378; H 0.6378 0.8910 0.9382; H 0.6728 0.8507 0.8342; H 0.6276 0.7244 0.8845; H 0.5764 0.0907 0.8329; H 0.5279 0.0615 0.7067; H 0.6171 0.0414 0.7356"}, "gas": {"Au(C11H20N2)(Me)": {"search": "The learned potential OrbMol-v2 relaxed 24 shaken starts, with any groups turned, and no other isomer tried. DFT relaxed the shape that it has in the crystal's start, and the potential's lowest. They ended within 0.3 kJ/mol.", "ligand_atoms_at_bonding_distance": "Au has 2 C", "dipole_D": 6.69, "structure_Å": "Au 0.861 -0.312 -0.702; N -1.635 1.210 0.340; N -0.980 -0.259 1.794; C -2.502 1.294 1.417; C -2.091 0.373 2.329; C -0.681 0.248 0.556; C 2.397 -0.872 -1.953; C -1.949 1.134 -2.106; C -0.437 2.866 -1.043; C -2.916 3.013 -0.770; C -0.269 -2.614 1.611; C 1.236 -0.881 2.682; C -0.842 -1.643 3.842; C -1.730 2.054 -0.897; C -0.210 -1.350 2.478; H -3.333 1.983 1.466; H -2.509 0.135 3.297; H 2.057 -0.947 -3.000; H 2.815 -1.852 -1.668; H 3.221 -0.138 -1.924; H -2.871 0.544 -1.980; H -1.101 0.444 -2.228; H -2.044 1.743 -3.018; H -0.283 3.510 -0.163; H -0.502 3.504 -1.938; H 0.432 2.199 -1.148; H -2.801 3.701 0.081; H -3.873 2.478 -0.677; H -2.963 3.621 -1.684; H -1.312 -2.932 1.462; H 0.279 -3.428 2.111; H 0.190 -2.432 0.627; H 1.264 0.035 3.294; H 1.718 -0.674 1.714; H 1.808 -1.666 3.200; H -0.814 -0.766 4.507; H -0.262 -2.443 4.323; H -1.880 -1.995 3.749"}}}, "run_times": ["r²SCAN single point on a molecule, to choose its spin, in VASP (38 atoms): 104 s on 16 vCPUs (AMD EPYC).", "rev-vdW-DF2 relaxation of a crystal and its cell in VASP (304 atoms): 2,833 s on 32 vCPUs (AMD EPYC).", "single points on a crystal, up to r²SCAN+rVV10, in VASP (304 atoms): 1,128 s on 32 vCPUs (AMD EPYC).", "single points on a crystal, up to PBE0, in VASP (304 atoms): 8,675 s on 32 vCPUs (AMD EPYC).", "rev-vdW-DF2 single point on a molecule in its crystal's shape, in VASP, 2 runs (38 atoms): 159 to 224 s each on 16 vCPUs (AMD EPYC, Intel Xeon).", "a search of a molecule's shapes, with the learned potential OrbMol-v2 (38 atoms): 71 s on 8 vCPUs (AMD EPYC).", "rev-vdW-DF2 relaxation of a molecule in VASP, 2 runs (38 atoms): 552 to 826 s each on 16 vCPUs (AMD EPYC).", "single points on a molecule, up to r²SCAN+rVV10, in VASP (38 atoms): 411 s on 16 vCPUs (AMD EPYC).", "single points on a molecule, up to PBE0, in VASP (38 atoms): 441 s on 16 vCPUs (AMD EPYC)."]}